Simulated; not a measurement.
{"formula": "La2BiSb4", "space_group": "P-4m2", "property": "plasma frequency and Fermi velocity", "method": {"name": "r²SCAN+rVV10", "program": "The DFT code and BoltzTraP2 26.3.1", "known_error": "In our tests on 28 metals, its plasma frequencies missed the measured ones by 13% in the median and were mostly too high, most of all in the magnets Fe and FeSn, at 1.7 and 2.6 times the measured."}, "notes": ["BoltzTraP2 interpolated the bands from 234 irreducible k-points. The sums over the Fermi surface are at 300 K, without spin–orbit coupling. The plasma frequency is Drude's, unscreened. All electrons are taken to have one mean free path λ, which isn't calculated. Correlations that make electrons heavier are left out."], "values": {"plasma_frequency_eV": 3.19, "rms_fermi_velocity_1e5_m_per_s": 5.72, "resistivity_times_mean_free_path_1e-16_ohm_m2": 31.0, "lowest_plasma_frequency_eV": 1.33, "highest_plasma_frequency_eV": 3.79, "resistivity_times_mean_free_path_along_best_axis_1e-16_ohm_m2": 22.5, "resistivity_times_mean_free_path_along_worst_axis_1e-16_ohm_m2": 127}, "structure": {"cell": {"a": 4.405, "c": 11.685}, "sites": [["La", "2g", 0, 0.5, 0.2835], ["Bi", "1a", 0, 0, 0], ["Sb", "1c", 0.5, 0.5, 0.5], ["Sb", "1d", 0, 0, 0.5], ["Sb", "2g", 0, 0.5, 0.8105]], "relaxed_in": "r²SCAN+rVV10", "starting_structure": "a calculated one from the Alexandria database"}, "ground_state": {"method": "r²SCAN+rVV10", "program": "dft", "energy_above_hull_meV_per_atom": 84, "magnetic_order": "none"}, "notes_on_the_results": {"notes": ["The plasma frequency is 3.79 eV in the ab plane and 1.33 along c, with a root mean square of 3.19. On their own k-mesh, these sums have 0.39 states per eV and atom at the Fermi level.", "The resistivity times λ is 22.5 × 10⁻¹⁶ Ω m² in the ab plane and 127 along c, with a harmonic mean of 31.0."]}, "run_times": {"this_property": ["r²SCAN+rVV10 single point with band energies (7 atoms, 196 k-points, bands at 45 k-points): 12 s on 4 vCPUs (AMD EPYC).", "r²SCAN+rVV10 single point with band energies, 4 runs (7 atoms, 196 k-points): from 10 s (bands at 105 k-points) to 24 s (bands at 320 k-points) on 16 vCPUs (AMD EPYC), summing to 66 s.", "BoltzTraP2, band interpolation and Boltzmann transport, 3 runs (7 atoms): from 3 s (4 bands, 45 irreducible k-points) to 4 s (5 bands, 234 irreducible k-points) on 4 vCPUs (Intel Xeon), summing to 10 s.", "Together these used 19 vCPU-minutes."]}}